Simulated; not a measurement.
{"formula": "Ni2Pt3Cu", "space_group": "P4/mmm", "property": "magnetocrystalline anisotropy and orbital moments", "method": {"name": "r²SCAN with spin–orbit coupling, in the projected form, by second variation, summed by tetrahedra", "program": "dft", "known_error": "On 20 ferromagnetic metals in our tests, given their measured structures and orders, it had the measured easy direction for 16 and the anisotropy constant within a factor of two for 10, but another order can reverse its sign. r²SCAN has no unique form for spins that can tilt. On 60 random magnets with small cells, in the DFT code but with smearing, older PAW data and coarser k-meshes, the spin–orbit part in its multicollinear form, which we trust less, differed from the projected form's by a median of 21%, and had the other sign for 6. In the projected form, second variation came within 10% of self-consistent runs for 56 of the 58 of those that had both."}, "notes": ["With so heavy an element, second variation can be a third off a self-consistent result.", "The anisotropy is for 0 K, and includes the dipolar energy. We haven't tested the orbital moments against measurements.", "An element's sites are numbered as they come in the structure.", "The remaining notes are on the crystal's structure and ground state.", "r²SCAN can give a metal moments that are too large, or that the real one lacks, and can choose the wrong order."], "structure": {"cell": {"a": 2.726, "c": 10.705}, "sites": [["Ni", "2g", 0, 0, 0.1663], ["Pt", "1c", 0.5, 0.5, 0], ["Pt", "2h", 0.5, 0.5, 0.3295], ["Cu", "1b", 0, 0, 0.5]], "relaxed_in": "r²SCAN", "starting_structure": "a calculated one from the Alexandria database"}, "values": {"anisotropy_constant_MJ_per_m3": -2.58, "anisotropy_energy_meV_per_magnetic_atom": -0.64, "easy_plane_at_right_angles_to": "c", "direction_is_clear_of_the_k_point_error": true, "field_that_turns_it_out_of_the_plane_T": 15, "spin_magnetisation_T": 0.42, "orbital_moments_μB": {"spins along c": {"Ni": 0.051, "Pt1": 0.094, "Pt2": 0.063, "Cu": -0.006}, "spins along a": {"Ni": 0.011, "Pt1": 0.116, "Pt2": 0.094, "Cu": -0.01}}}, "ground_state": {"method": "r²SCAN", "program": "dft", "energy_above_hull_meV_per_atom": 6, "magnetic_order": "ferromagnetic"}, "notes_on_the_results": {"notes": ["Spin–orbit coupling is added to the collinear state by second variation. In r²SCAN the spin moments within atomic spheres are Ni 1.03, Pt1 0.41, Pt2 0.26, Cu 0.05 μB. The magnetic atoms are taken to be those of Ni.", "The spins lie in the plane at right angles to c. Along c they cost 0.64 meV per magnetic atom more, so K = −2.58 MJ/m³, to within about 0.12 from the k-points and how they are summed.", "In meV per magnetic atom, the energy along a less that along c is made of −0.59 from spin–orbit coupling in second variation with smearing, −0.05 from removing the smearing and −0.01 from the dipolar fields between the atoms (without a sample's shape). Half the change in each element's spin–orbit energy is Ni +0.56, Pt −1.05, Cu +0.03. That splits what two elements cause together equally between them, and would add up to the first part if second order were exact.", "Orbital moments are means over a site's atoms, projected on orthogonalised (Löwdin) atomic orbitals, in second variation, and positive where parallel to the atom's spin.", "As a magnet it has no easy axis, and so no magnetic hardness.", "The dipolar part is summed over the spin density of the run without spin–orbit coupling. It leaves out each atom's field on itself, taking an atom to be all the points that lie nearest to it.", "In its projected form, r²SCAN sees the spin density only along the direction that is being tested, so a tilt of the spins away from that direction has no exchange field.", "The finest k-mesh has 17,496 points. The directions' energies are summed on it by tetrahedra, which have no smearing but converge more slowly with the k-mesh. The density, the spin and orbital moments and the elements' shares have a Gaussian smearing of 0.1 eV. The PAW data and the cutoff, of 627 eV, are the defaults of the DFT code."]}, "run_times": {"this_property": ["r²SCAN single point (6 atoms, 648 k-points, spin-polarised): 24 s on 4 vCPUs (Intel Xeon).", "NumPy and SciPy, dipolar sum over the spin density: 4 s on 4 vCPUs (Intel Xeon).", "r²SCAN single point with force-theorem magnetic anisotropy, continued from the converged state, 2 runs (6 atoms, 648 k-points, spin-polarised): 2.5 min (5,184-point k-mesh for the non-self-consistent bands) and 6.5 min (17,496-point k-mesh for the non-self-consistent bands) on 4 vCPUs (Intel Xeon).", "Together these used 38 vCPU-minutes."]}}